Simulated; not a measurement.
{"formula": "AgScP2S6", "space_group": "P-31c", "property": "infrared spectrum", "method": {"name": "r²SCAN+rVV10, from the harmonic vibrations at Γ and the Born charges, with the response to a field in r²SCAN", "program": "dft", "known_error": "In our tests of r²SCAN on 200 measured infrared and Raman lines of 41 crystals, half of the frequencies were within 1.6% and nine in ten within 7%, soft ones worst, but no intensity was compared with a measurement."}, "notes": ["By symmetry, the optical modes are 4A1g + 10Eg, seen in Raman spectra alone; 5A2u + 9Eu, seen in infrared spectra alone; and 4A1u + 6A2g, seen in neither.", "The lines are at their harmonic, transverse frequencies. Stability away from Γ wasn't calculated. Only some are described one by one, mostly the strongest. Intensities are areas, averaged over directions and for a mole of the formula as it's written. A relative one has the largest as 100, and is null where symmetry forbids the line. Brackets give the direction of the field that is absorbed. Only the main shares of the kinetic energy are given. A line with no motion named may still stretch bonds.", "The remaining notes are on the crystal's structure and ground state.", "r²SCAN+rVV10 puts Cu's and Ag's filled d levels too high, so such a compound's gap is typically 0.6 to 1.1 eV too narrow, and can close."], "values": {"infrared_active_lines": 14, "strongest_line_cm-1": 566, "its_intensity_km_per_mol": 2015, "total_intensity_km_per_mol": 3846, "highest_polar_longitudinal_frequency_cm-1": 599, "lines": [{"frequency_cm-1": 27, "symmetry": "Eg", "relative_intensity": null, "raman_active": true, "kinetic_energy": "Ag 52%, S 31%"}, {"frequency_cm-1": 190, "symmetry": "Eu (⊥ c)", "relative_intensity": 18, "raman_active": false, "kinetic_energy": "S 92%", "motion": "bends P₂S₆ groups"}, {"frequency_cm-1": 232, "symmetry": "Eu (⊥ c)", "relative_intensity": 9, "raman_active": false, "kinetic_energy": "S 59%, Sc 21%, P 20%", "motion": "bends P₂S₆ groups"}, {"frequency_cm-1": 258, "symmetry": "Eu (⊥ c)", "relative_intensity": 8, "raman_active": false, "kinetic_energy": "S 88%", "motion": "bends P₂S₆ groups"}, {"frequency_cm-1": 285, "symmetry": "Eu (⊥ c)", "relative_intensity": 39, "raman_active": false, "kinetic_energy": "S 66%, Sc 28%", "motion": "bends P₂S₆ groups"}, {"frequency_cm-1": 354, "symmetry": "A2u (∥ c)", "relative_intensity": 7, "raman_active": false, "kinetic_energy": "S 57%, Sc 35%", "motion": "stretches Sc–S"}, {"frequency_cm-1": 446, "symmetry": "A2u (∥ c)", "relative_intensity": 2, "raman_active": false, "kinetic_energy": "S 72%, P 26%", "motion": "stretches P–S symmetrically"}, {"frequency_cm-1": 561, "symmetry": "Eu (⊥ c)", "relative_intensity": 4, "raman_active": false, "kinetic_energy": "P 63%, S 37%", "motion": "stretches P–S antisymmetrically"}, {"frequency_cm-1": 566, "symmetry": "Eu (⊥ c)", "relative_intensity": 100, "raman_active": false, "kinetic_energy": "P 61%, S 39%", "motion": "stretches P–S antisymmetrically"}, {"frequency_cm-1": 567, "symmetry": "A1u", "relative_intensity": null, "raman_active": false, "kinetic_energy": "P 78%, S 22%", "motion": "stretches P–S symmetrically"}], "all_absorbing_lines_cm-1": [31, 49, 120, 132, 179, 190, 201, 232, 258, 285, 354, 446, 561, 566], "their_relative_intensities": [0, 1, 0, 0, 1, 18, 0, 9, 8, 39, 7, 2, 4, 100]}, "structure": {"cell": {"a": 6.163, "c": 12.914}, "sites": [["Ag", "2c", "1/3", "2/3", 0.25], ["Sc", "2a", 0, 0, 0.25], ["P", "4f", "1/3", "2/3", 0.6644], ["S", "12i", 0.0303, 0.3383, 0.621]], "relaxed_in": "r²SCAN+rVV10", "starting_structure": "a measured one from the Crystallography Open Database"}, "ground_state": {"method": "r²SCAN+rVV10", "program": "dft", "energy_above_hull_meV_per_atom": 0, "magnetic_order": "none"}, "notes_on_the_results": {"notes": ["The Born charges, as means over directions and each element's atoms, are 1.16 for Ag, 3.26 for Sc, 2.37 for P and −1.53 for S."]}, "run_times": {"this_property": ["r²SCAN+rVV10 finite-difference Γ-point phonons with their ground state (20 atoms, 48 k-points): 4.0 min on 16 vCPUs (AMD EPYC).", "r²SCAN DFPT permittivity and Born charges with their ground state (20 atoms, 48 k-points, 288-point k-mesh for the field's response in a reduced basis): 3.7 min on 16 vCPUs (AMD EPYC).", "Together these used 2.0 vCPU-hours."]}}